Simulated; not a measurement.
{"formula": "EuHPO4", "space_group": "P2_1/c", "property": "band gap", "method": {"name": "HSE06, without phonons or spin–orbit coupling", "program": "our DFT code", "known_error": "In our tests on three rock-salt chalcogenides of divalent europium, HSE06's gap was 1 to 1.5 eV narrower than the measured one, and we have no test on its other compounds."}, "notes": ["With divalent europium this gap depends on the code: VASP's is usually about 0.3 eV narrower than our DFT code's.", "HSE06 with spin–orbit coupling isn't set up here for magnets.", "Coordinates of k are in the reciprocal axes of the conventional cell.", "The remaining notes are on the crystal's structure and ground state.", "r²SCAN can make the volume of a compound of divalent Eu 5% too small.", "r²SCAN puts europium's filled 4f states too high, so the real gap may be much wider than r²SCAN's.", "r²SCAN can choose the wrong magnetic order, or give one to a crystal that really has none."], "caution": "The crystal's structure or ground state is in some doubt; see the notes after the results.", "structure": {"cell": {"a": 7.153, "b": 6.929, "c": 7.018, "beta": 103.6}, "sites": [["Eu", "4e", 0.1539, 0.1371, 0.1756], ["H", "4e", 0.4675, 0.7076, 0.8748], ["P", "4e", 0.2576, 0.596, 0.1881], ["O", "4e", 0.1122, 0.741, 0.633], ["O", "4e", 0.2027, 0.0324, 0.8431], ["O", "4e", 0.2876, 0.0248, 0.5172], ["O", "4e", 0.4659, 0.6918, 0.2774]], "relaxed_in": "r²SCAN", "starting_structure": "a calculated one from the Open Quantum Materials Database"}, "values": {"band_gap_eV": 2.98, "gap_type": "direct", "valence_top_at": "Γ", "conduction_bottom_at": "Γ", "least_direct_gap_eV": 2.98, "band_gap_with_spin_orbit_eV": null}, "ground_state": {"method": "r²SCAN", "program": "our DFT code", "energy_above_hull_meV_per_atom": 36, "band_gap_eV": 0.78, "magnetic_order": "ferromagnetic", "kind_of_order_is_decided_in_this_method": false}, "notes_on_the_results": {"notes": ["Both edges belong to the majority spin.", "The valence bands are as high at the zone-boundary point k = (0.5, 0, 0), to within 0.01 eV.", "The remaining notes are on the crystal's structure and ground state.", "Another structure of this formula, one built by analogy with a form of CaHPO₄, in space group P1, lies 16 meV per atom below the crystal.", "Going by its formulas, the lowest mixture of competing phases holds more trivalent Eu than the crystal does. r²SCAN binds that ion too weakly, and so puts the crystal too low against that mixture.", "The magnetic order is undecided, since the lowest states are too close to rank with confidence.", "The gap depends on the order: in r²SCAN and on the same k-points, another state, with opposed spins and no net moment, has a gap that is 0.11 eV wider."]}, "run_times": {"this_property": ["Our DFT code, HSE06 single point with band energies (28 atoms, 3×3×3 k-mesh, bands at 8 k-points, spin-polarised): 34 s on 16 vCPUs (AMD EPYC)."]}}